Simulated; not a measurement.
{"formula": "LaNiO3", "space_group": "R-3c", "property": "vacancy", "of": {"defect": "Ni vacancy", "charge": 0}, "method": {"name": "r²SCAN+U (U = 2.4 eV on Ni) supercell, relaxed in a fixed cell", "program": "dft"}, "notes": ["It is in a ferromagnetic supercell of 60 atoms that repeats every 9.3 Å.", "No start put an electron or a hole on a chosen atom, so a lower state in which one is trapped may have been missed.", "With a U, the energy of elemental Ni has a shift that is fitted to measured formation enthalpies.", "In the compound the chemical potential of Ni is at most its element's, and wherever it is lower, the vacancy costs less by as much.", "The remaining notes are on the crystal's structure and ground state.", "r²SCAN+U can choose the wrong magnetic order, or give one to a crystal that really has none."], "caution": "Some of these results are doubtful; see the notes after them.", "values": {"formation_energy_with_its_atom_put_in_its_element_eV": 3.93, "the_same_with_no_atom_moved_eV": 5.25, "element_as": "Ni's fitted energy", "change_of_net_moment_muB": -4.0}, "structure": {"cell": {"a": 5.484, "c": 13.116}, "sites": [["La", "6a", 0, 0, 0.25], ["Ni", "6b", 0, 0, 0], ["O", "18e", 0.446, 0, 0.25]], "relaxed_in": "r²SCAN+U (U = 2.4 eV on Ni)", "starting_structure": "a measured one from the Crystallography Open Database"}, "ground_state": {"method": "r²SCAN+U", "program": "dft", "energy_above_hull_meV_per_atom": 0, "magnetic_order": "ferromagnetic"}, "notes_on_the_results": {"notes": ["Relaxing moves the nearest atoms: 6 O by 0.12 Å outwards on average.", "The defect shifts the Fermi level of so small a cell, so the energy can lie 0.5 eV above a lone defect's.", "A learned potential (PET-OMat) gave DFT its first guess. It also pushed the atoms around this vacancy to look for other minima, and the lowest that it reached in that way led DFT to a higher form. Also relaxed: the same site from a pushed guess, 1.04 eV higher (its largest move is O's 1.04 Å and its shortest new contact is O–O at 1.44 Å). That comparison is only on the relaxation's coarser k-points.", "The remaining notes are on the crystal's structure and ground state.", "The Ni ions lie on a symmetry axis and, by a rough count from the net moment, may have their d level partly filled, and no run started from a Jahn–Teller distortion that alternates from ion to ion. So r²SCAN+U could have missed a gap that needs such a distortion, or an order of the orbitals or charges.", "The crystal comes out as a metal with its U, which suits insulators: a U favours moments, and an order of charges or orbitals that would open a gap can be missed."]}, "run_times": {"this_property": ["The learned potential PET-OMat, relaxations of a supercell with a vacancy (59 atoms, 1 defect position): 45 s on 16 vCPUs (Intel Xeon).", "r²SCAN+U relaxation in a fixed cell, 3 runs (3×3×3 k-mesh, spin-polarised): from 82 s (59 atoms, 5 steps) to 3.6 min (59 atoms, 7 steps) on 16 vCPUs (AMD EPYC), summing to 6.4 min.", "r²SCAN+U single point, 3 runs (spin-polarised): from 53 s (59 atoms, 3×3×3 k-mesh) to 7.6 min (59 atoms, 240 k-points) on 16 vCPUs (AMD EPYC), summing to 10 min.", "r²SCAN+U single point (10 atoms, 162 k-points, spin-polarised): 20 s on 4 vCPUs (AMD EPYC).", "Together these used 4.6 vCPU-hours.", "Its runs, timed or not, include those on the perfect crystal, but not any shared ones behind its element's energy."]}}